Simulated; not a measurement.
{"defect": "interstitial O", "place": "3.3 Å inside the electrode from interface 1", "stack": "amorphous Al₂O₃ between W(110) electrodes with 6.2 more O per nm²", "series": ["Interstitial O, in a stack of amorphous Al₂O₃ between W(110) electrodes with 6.2 more O per nm², by its depth", "Interstitial O inside the electrode, for amorphous Al₂O₃ between electrodes, by the electrode"], "model": "The clean cell has 259 atoms and an area of 114 Å², with sides of 10.4 and 11.0 Å. It repeats the electrode and the oxide with no vacuum, so it's a shorted capacitor with two interfaces, whose outer planes of metal are 19.1 Å apart. The electrode is 5 atomic planes of bcc W(110). It has r²SCAN's lattice. The oxide has 7 O atoms beyond its formula for each interface. So thin a glass lies partly in layers along the electrodes. The learned potential PET-MAD melted the oxide and cooled it over 19 ps to its bulk's density, with springs that kept the electrode whole and the layers from mixing. r²SCAN took the lowest of 3 such stacks, tried 14 local disturbances on it (none of the last round lowered it by over 0.06 eV), and relaxed its atoms and period. It is one model, and a real interface has many structures. A barrier comes from a straight line through the oxide's inner potentials, extended towards the metal, though in a glass they can bend. ", "method": "Plane-wave PAW DFT, with waves that fade out about a cutoff of 510 eV and end at 561, a shifted 2×2×1 k-mesh and 0.2 eV of Gaussian smearing, extrapolated to none. The meta-GGA r²SCAN relaxed all the atoms. The screened hybrid HSE06, the meta-GGA LAK and the GGA PBEsol are single points on its structures. Each functional's last run had a search for lower electronic states, and a free spin unless a note says otherwise. A hybrid gives the oxide the widest gap of these, and is the least suited to the metal. The learned potential PET-MAD tried it in 14 voids of this region, and relaxed 23 more starts around the best. r²SCAN relaxed 5 of the resulting forms. Before r²SCAN's lowest form was chosen, another learned potential relaxed 64 distortions of the best so far, and r²SCAN relaxed 3 of the new forms that it gave. The lattice is the clean stack's. Every formation energy includes r²SCAN's step to a 4×4×1 mesh, which is +0.03 eV. The oxide's band edges are its bulk's in the same functional, lined up by the potential at its inner atoms. A glass's lie in the tails of its bands. The cell is neutral, so any charge on the defect comes from the electrodes, whose Fermi level sets it. Every value is for this cell's 8.8 × 10¹³ defects per cm², with no correction to a lone defect. Inside the oxide that density favours smaller charges, lowers a positive defect's levels and raises a negative one's. No value has vibrations or temperature.", "known_errors": "Against 10 measured barriers for electrons, in stacks with stoichiometric interfaces, HSE06 was 1.34 eV off on average (42% of their size), mostly too low. That failed our check, as it did no better between like cases than predicting no change. Against 8 measured barriers for electrons, in stacks with oxidised interfaces, HSE06 was 0.80 eV off on average (25% of their size), mostly too low. That failed our check, as it did no better between like cases than predicting no change. A defect's shift of the barrier had the measured sign in 9 of 9 cases in HSE06, as a median over sites, though 7 of those medians were under 0.1 eV. No formation energy or size of a shift was checked. Where this model's barriers differ from a real gate's, a defect inside the oxide can take another charge there, and its energy differs by about its charge times that. In r²SCAN, doubling the cell's area (at one k-point) lowered the formation energies of charged defects inside the oxide by 0.07 to 0.21 eV in HfO₂ (four cases, averaging 3.5% of their mean size) and by 0.4 to 0.5 eV in SiO₂ (three, 23%). It moved two in amorphous Al₂O₃ by −0.1 and +0.7 eV, the second of which had rebuilt the small cell's glass, and two at an interface by up to 0.06 eV. A harder search, from other random starts, agreed within 0.02 eV in 22 of 23 sampled cases, and lowered one O vacancy in a glass by 1.4 eV (23%). Both used only PET-MAD. Further starts from another learned potential lowered 5 of 50 cases by over 0.1 eV, by a median of 0.4 eV (19%) and up to 4.8, and the method says whether this case had those. No search annealed, so a lower form can still be missed, above all in a glass.", "notes": ["In LAK the program warned that some Bader basins are unstable, as they can be in a metal, so those atoms' charges are less sure."], "conventions": "A formation energy exchanges atoms with O₂ molecules. Edges and peaks count from the Fermi level, and the near atoms' places from the defect, with z rising through the oxide from interface 1 to 2. The barrier runs from the Fermi level to the oxide's conduction edge. The bands' shift fades towards a far electrode because the two are shorted. The barrier's shift follows that of the bands back to the nearer interface, and a positive one raises the electrode's effective work function.", "formation_energy_eV": {"HSE06": 0.76, "LAK": 0.79, "r²SCAN": 0.38, "PBEsol": 0.16}, "electron_barrier_of_the_clean_interface_eV": {"HSE06": 1.41, "LAK": 1.11, "r²SCAN": 1.11, "PBEsol": 0.68}, "shift_of_that_barrier_eV": {"HSE06": 0.0, "LAK": 0.0, "r²SCAN": 0.0, "PBEsol": 0.0}, "agreement_of_the_functionals": {"formation_energy": "the same sign in all, with a spread of 0.63 eV, or 121% of its mean size", "shift_of_the_barrier": "within 0.02 eV of zero in all, with a spread of 0.00 eV"}, "relaxed_structure": {"r²SCAN": {"bonds_angstrom": {"O260": {"W58": 1.95, "W39": 1.96, "W51": 2.04, "W43": 2.06, "W54": 2.57, "W38": 2.63}}, "broken_bonds_angstrom": {"W39–W58": 3.79}, "largest_move_of_a_host_atom_angstrom": {"within 5 Å": 0.3, "beyond": 0.06}, "near_atoms_angstrom": {"O260": [0.0, 0.0, 0.0], "W58": [1.21, -0.7, 1.36], "W39": [-0.5, 1.3, -1.38], "W51": [-1.69, 0.15, 1.13], "W43": [-0.18, -1.63, -1.24], "W54": [0.8, 2.19, 1.08], "W38": [2.31, 0.45, -1.18], "W55": [-1.38, -2.62, 1.08], "W36": [-2.84, -0.92, -1.21], "W42": [2.49, -2.28, -1.14], "W49": [-1.86, 2.87, 1.06], "W71": [-0.39, 1.1, 3.41], "W26": [1.06, -0.57, -3.41], "W62": [1.31, -3.3, 1.12], "W33": [-3.09, 1.84, -1.19], "W75": [-0.16, -1.54, 3.47], "W19": [-1.65, 0.15, -3.48]}}}, "other_minima_without_the_electronic_search": {"r²SCAN": [{"eV_higher": 0.15, "bonded_to": "six W"}, {"eV_higher": 0.37, "bonded_to": "four W"}]}, "electrons": {"HSE06": {"oxide_edges_nearest_the_defect_in_the_clean_stack_eV": {"valence": -4.03, "conduction": 1.41}, "bader_charges": {"O260": -1.36, "W58": 0.35, "W39": 0.24, "W51": 0.3, "W43": 0.27, "W54": 0.07, "W38": 0.04}, "their_changes_from_the_clean_stack": {"W58": 0.28, "W39": 0.24, "W51": 0.31, "W43": 0.26, "W54": 0.06, "W38": 0.04}, "spin_on_the_near_atoms_muB": 0.0, "shift_of_the_oxide's_bands_eV_by_distance_from_that_interface": {"4 Å": 0.01, "7 Å": 0.0, "10 Å": 0.0, "12 Å": 0.0, "15 Å": 0.0}}, "LAK": {"oxide_edges_nearest_the_defect_in_the_clean_stack_eV": {"valence": -3.38, "conduction": 1.11}, "bader_charges": {"O260": -1.36, "W58": 0.36, "W39": 0.23, "W51": 0.31, "W43": 0.26, "W54": 0.07, "W38": 0.03}, "their_changes_from_the_clean_stack": {"W58": 0.28, "W39": 0.23, "W51": 0.31, "W43": 0.25, "W54": 0.05, "W38": 0.03}, "spin_on_the_near_atoms_muB": 0.0, "shift_of_the_oxide's_bands_eV_by_distance_from_that_interface": {"4 Å": 0.01, "7 Å": 0.0, "10 Å": 0.0, "12 Å": 0.0, "15 Å": 0.0}}, "r²SCAN": {"oxide_edges_nearest_the_defect_in_the_clean_stack_eV": {"valence": -3.26, "conduction": 1.11}, "bader_charges": {"O260": -1.32, "W58": 0.33, "W39": 0.23, "W51": 0.29, "W43": 0.26, "W54": 0.06, "W38": 0.04}, "their_changes_from_the_clean_stack": {"W58": 0.27, "W39": 0.23, "W51": 0.3, "W43": 0.25, "W54": 0.05, "W38": 0.03}, "spin_on_the_near_atoms_muB": 0.0, "shift_of_the_oxide's_bands_eV_by_distance_from_that_interface": {"4 Å": 0.01, "7 Å": 0.0, "10 Å": 0.0, "12 Å": 0.0, "15 Å": 0.0}}, "PBEsol": {"oxide_edges_nearest_the_defect_in_the_clean_stack_eV": {"valence": -2.94, "conduction": 0.68}, "bader_charges": {"O260": -1.28, "W58": 0.31, "W39": 0.23, "W51": 0.28, "W43": 0.26, "W54": 0.06, "W38": 0.04}, "their_changes_from_the_clean_stack": {"W58": 0.27, "W39": 0.23, "W51": 0.29, "W43": 0.24, "W54": 0.06, "W38": 0.04}, "spin_on_the_near_atoms_muB": 0.0, "shift_of_the_oxide's_bands_eV_by_distance_from_that_interface": {"4 Å": 0.01, "7 Å": 0.0, "10 Å": 0.0, "12 Å": 0.0, "15 Å": 0.0}}}, "run_times": ["survey of an interstitial's places with the learned potential PET-MAD (260 atoms): 129 s on 16 vCPUs (AMD EPYC).", "search of the defect's forms with the learned potential PET-MAD (260 atoms): 399 s on 16 vCPUs (AMD EPYC).", "relaxation with r²SCAN, 9 runs (259 to 260 atoms): 66 to 421 s each on 16 vCPUs (AMD EPYC, Intel Xeon).", "single point with r²SCAN, 4 runs (259 to 260 atoms): 133 to 523 s each on 32 vCPUs (AMD EPYC).", "relaxations with a learned potential, and not DFT (260 atoms): 9 s on one shared H100.", "single point with HSE06, 2 runs (259 to 260 atoms): 115 to 151 s each on one H200.", "single point with LAK, 2 runs (259 to 260 atoms): 511 to 606 s each on 32 vCPUs (AMD EPYC).", "single point with PBEsol, 2 runs (259 to 260 atoms): 203 to 425 s each on 32 vCPUs (AMD EPYC)."]}